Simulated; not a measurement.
{"formula": "MnSe2", "space_group": "Pa-3", "property": "the band gap as a Kohn–Sham gap plus an explicit derivative discontinuity", "method": {"name": "the GLLB-SC potential, starting from the crystal as relaxed in r²SCAN", "program": "GPAW 26.7.0", "run_in": "GLLB-SC", "in_general": "Kuisma and colleagues' potential (2010) models exact exchange, and jumps when an electron is added. It runs self-consistently on the ground state's structure, in any antiferromagnetic order, without spin–orbit coupling. Against measured gaps (Tran and Blaha's list, 2017), at measured cells, ours err by 0.35 eV without bias for 29 common s–p semiconductors. They average 0.8 eV too high for 19 wide-gap insulators, and 0.9 too low for four copper(I) compounds. GPAW gives the levels and the discontinuity, and our own scripts find the band edges. Any check in JDFTx uses pseudopotentials from an atomic solver of our own, since it can't read GPAW's files.", "caveats": ["GLLB-SC is erratic for antiferromagnets. In our tests Fe₂O₃'s gap lay 2.8 eV over the measured one, and those of MnO, Cr₂O₃, CoO and NiO 0.3 to 1.3 under."]}, "notes": ["GLLB-SC is erratic for antiferromagnets. In our tests Fe₂O₃'s gap lay 2.8 eV over the measured one, and those of MnO, Cr₂O₃, CoO and NiO 0.3 to 1.3 under. Where a second program found a gap too, that differed from GPAW's by up to 0.9 eV."], "structure": {"cell": {"a": 6.407}, "sites": [["Mn", "4a", 0, 0, 0], ["Se", "8c", 0.3924, 0.3924, 0.3924]], "relaxed_in": "r²SCAN", "starting_structure": "a measured one from the Crystallography Open Database"}, "values": {"band_gap_in_GLLB-SC_in_eV": 1.76, "excess_of_the_least_direct_gap_over_the_band_gap_in_GLLB-SC_in_eV": 0.16}, "notes_on_the_results": {"notes": ["Band gap in GLLB-SC, by GPAW, on the structure and in the magnetic order that r²SCAN gave: 1.76 eV, indirect. The least direct gap is 1.92 eV. That is in the zone of the magnetic cell, which is twice as large as the crystal's primitive cell and folds its bands.", "The Kohn–Sham levels lie 1.25 eV apart, and the derivative discontinuity raises the empty ones by 0.51 eV.", "Band gap in r²SCAN itself, by our DFT code in the ground state: 0.77 eV, indirect.", "Moments within atomic spheres in GLLB-SC: Mn 4.62 μB (r²SCAN has 4.34)."]}, "run_times": {"this_calculation": ["GPAW, GLLB-SC ground state and band-edge search (24 atoms, 48 k-points, spin-polarised): 46 min on 32 vCPUs (Intel Xeon)."]}}